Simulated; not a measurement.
{"formula": "Zr2Co5ZnB2", "space_group": "P4/mbm", "property": "altermagnetism and spin splitting", "method": {"name": "r²SCAN", "program": "The DFT code and BoltzTraP2 26.3.1", "known_error": "Its classing of a given order agreed with a second analysis for all 137 antiferromagnets in our tests, and r²SCAN overstated the largest splitting by 40% in the one metal that we set against photoemission (Yang et al., arXiv:2405.12575)."}, "notes": ["The remaining notes are on the crystal's structure and ground state.", "r²SCAN puts the magnetic metals Cr, Fe and Co too low in energy beside many of their compounds, so one that has been made can seem unstable, most of all where that element is among its competing phases.", "r²SCAN can give a metal moments that are too large, or that the real one lacks, and can choose the wrong order."], "values": {"is_altermagnet": true, "largest_spin_moment_within_a_sphere_μB": 0.71, "wave_type": "d", "mean_splitting_in_the_top_1_eV_of_filled_states_eV": 0.043, "mean_splitting_in_the_bottom_1_eV_of_empty_states_eV": 0.038, "largest_splitting_in_those_filled_states_eV": 0.275, "largest_spin_polarisation_of_a_current_percent": 18, "is_clearly_below_other_sorts_of_order": false, "best_other_order_less_best_altermagnet_meV_per_magnetic_atom": 0.5}, "structure": {"cell": {"a": 8.703, "c": 3.035}, "sites": [["Zr", "4g", 0.1773, 0.6773, 0], ["Co", "2c", 0, 0.5, 0.5], ["Co", "8j", 0.0683, 0.2248, 0.5], ["Zn", "2a", 0, 0, 0], ["B", "4g", 0.3818, 0.8818, 0]], "relaxed_in": "r²SCAN", "starting_structure": "a calculated one from the Alexandria database"}, "ground_state": {"method": "r²SCAN", "program": "dft", "energy_above_hull_meV_per_atom": 31, "magnetic_order": "antiferromagnetic"}, "notes_on_the_results": {"notes": ["In the calculated order, spins are opposed in all of the Co2–Co2 pairs at 2.55 Å and in all at 2.89 Å. An element's sites are numbered as they come in the structure. The real crystal's pattern can be another.", "It is an altermagnet, of d-wave type. No translation or inversion takes one spin's atoms to the other's, but a fourfold rotation does. So the two spins' bands are split, with a sign that changes across two surfaces through Γ. Of the orders that were searched, the best that isn't an altermagnet lies within 4 meV per magnetic atom of it, which is too close to rank. An order that alternates from cell to cell is no altermagnet. For each of the 5 distinct ways to double the cell, the one that is most like this order was also run, with no atom moved from this order's own relaxed structure. The lowest of those, which alternates across the (100) planes, lies within 4 meV per magnetic atom of it, which is too close to rank. The energy that is given for the best other order counts the lowest of the doubled cells too.", "The splittings leave out spin–orbit coupling, and are between each band and the same band of the other spin at its k-point. A mean splitting is over a mesh of 1,009 k-points that is skewed to keep off the planes where symmetry allows no splitting. The largest splitting found in the top 1 eV of the filled states is 0.27 eV, between −0.32 and −0.05 eV from the Fermi level, at R. Bands are paired in order of energy, which understates a splitting where they cross. By BoltzTraP2, at 300 K and with one relaxation time for both spins, a current is polarised by up to 18%, one way along [0 1 0] and the other way along [1 0 0]."]}, "run_times": {"this_property": ["r²SCAN single point with band energies, 2 runs (20 atoms, 352 k-points, bands at 252 k-points, spin-polarised): 46 s to 2.0 min each on 16 vCPUs.", "BoltzTraP2, band interpolation and Boltzmann transport for one spin (20 atoms, 12 bands, 175 irreducible k-points): 3 s on 16 vCPUs (AMD EPYC).", "r²SCAN single point, 7 runs (spin-polarised): from 14 s (20 atoms, 192 k-points) to 3.6 min (40 atoms, 96 k-points) on 16 vCPUs, summing to 15 min.", "Together these used 4.7 vCPU-hours."]}}